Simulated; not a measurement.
{"formula": "Sn2TeS", "space_group": "Pmc2_1", "property": "refractive index and optical absorption", "method": {"name": "r²SCAN+rVV10 by independent particles, moved to HSE06's gap, without excitons, local fields, phonons or spin–orbit coupling", "program": "dft", "known_error": "In our tests on 54 crystals with direct gaps over 1.2 eV, it missed the refractive index measured below the gap by 3% on average, while Abbe numbers were about a quarter too high, and absorption near the edge was often only half the measured."}, "notes": ["If p, d or f levels of Te form a band edge, spin–orbit coupling mixes them, which can brighten a weak or forbidden transition, though not one that parity forbids, and can shrink the spread between polarisations.", "Coordinates of k are in the reciprocal axes of the conventional cell."], "caution": "The crystal's structure or ground state is in some doubt; see the notes after the results.", "values": {"refractive_index_at_long_wavelengths": 4.12, "electronic_permittivity": 17.0, "refractive_index_at_589_nm": 5.35, "refractive_index_at_589_nm_by_polarisation": {"along a": 5.54, "along b": 6.01, "along c": 4.39}, "birefringence_at_long_wavelengths": 0.171, "birefringence_at_589_nm": 1.625, "abbe_number": null, "onset_of_direct_absorption_at_1_per_μm_eV": 1.36, "onset_above_band_gap_eV": 0.93, "onset_of_direct_absorption_at_10_per_μm_eV": 1.55, "direct_absorption_at_589_nm_per_μm": 54, "efficiency_of_an_ideal_solar_cell_0.5_μm_thick_by_direct_absorption_percent": 6.6}, "structure": {"cell": {"a": 4.171, "b": 4.746, "c": 11.67}, "sites": [["Sn", "2a", 0, 0.0867, 0], ["Sn", "2b", 0.5, 0.3111, 0.2374], ["Te", "2a", 0, 0.2542, 0.7498], ["S", "2b", 0.5, 0.252, 0.4581]], "relaxed_in": "r²SCAN+rVV10", "starting_structure": "a calculated one from the Open Quantum Materials Database"}, "ground_state": {"method": "r²SCAN+rVV10", "program": "dft", "energy_above_hull_meV_per_atom": 43, "magnetic_order": "none"}, "notes_on_the_results": {"notes": ["Every transition is moved up by 0.16 eV, which makes the least direct gap 0.90 eV, as in HSE06. The band gap in HSE06 is 0.43 eV, and without phonons nothing is absorbed between the two.", "The transition across r²SCAN+rVV10's least direct gap, at the zone-boundary point k = (0, 0.5, 0), is weak: its Kane energy 2|p|²/m is 0.05 eV, as a mean over polarisations (0.00 along a, 0.00 along b and 0.15 along c). The first transition at that point whose mean Kane energy is 1 eV or more lies 0.56 eV higher.", "Direct absorption that is under 1 per μm, but can still matter in a thick piece, begins at the least direct gap of 0.90 eV.", "Some polarisation reaches 1 per μm at 1.25 eV, and at 1.41 eV all of them do, a spread of 0.16 eV. By axis, it is first reached at 1.30 eV along a, 1.25 eV along b and 1.41 eV along c.", "Up to 8 eV, the mean ε₂, smoothed by 0.1 eV, has a peak of 28 at 2.2 eV.", "Light of 589 nm lies above the direct gap, so the index there is the real part of a complex one, which we haven't tested and which can change fast with the wavelength. The mean index doesn't rise from 656 nm to 486, where it is 5.39 and 3.75, so it has no Abbe number.", "Sunlight (AM1.5G) offers 66.8 mA/cm² above the band gap of 0.43 eV, of which a film 500 nm thick on a mirror, with no reflection at its front, absorbs 42.0 by direct transitions. With only the radiative loss of a perfect absorber with that gap, a film's efficiency would be 6.6%. With so indirect a gap a real film also absorbs with a phonon's help, as silicon does, and could be far more efficient.", "The onsets share the error of HSE06's gap. In our tests on 27 semiconductors to which it gave under 1 eV, HSE06 missed the measured gap by 0.2 eV on average.", "The remaining notes are on the crystal's structure and ground state.", "In r²SCAN+rVV10, a gap as narrow as this crystal's is often half the real one, or less."]}, "run_times": {"this_property": ["HSE06 single point with band energies (8 atoms, 72 k-points, bands at 6 k-points): 16 s on 16 vCPUs (AMD EPYC).", "r²SCAN+rVV10 single point with independent-particle optics (8 atoms, 168 k-points, 84-point k-mesh for the optics, 92 bands, k·p interpolation between the k-points): 68 s on 4 vCPUs (Intel Xeon).", "r²SCAN+rVV10 single point with independent-particle optics (8 atoms, 168 k-points, 1 k-point for the optics, 14 empty bands): 43 s on 4 vCPUs (Intel Xeon).", "Together these used 12 vCPU-minutes."]}}